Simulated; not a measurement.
{"formula": "InMoO4", "space_group": "P-3m1", "property": "Bader charges", "method": {"name": "r²SCAN+U (U = 2.7 eV on Mo), with Bader's analysis of the density", "program": "our DFT code", "known_error": "In our tests on over 100 crystals, our DFT code's and VASP's mean charges of an element differed by 0.01 e in the median, and by about 0.3 e at most, in perchlorates, where our DFT code's match a calculation with all the electrons."}, "notes": ["Sites are numbered by element in the order of the structure's list, and are given only where an element's atoms differ by 0.05 e or more.", "A Bader charge is not an oxidation state: in a salt it's usually smaller, and in an alloy it also counts how the atoms share the space.", "Our own script averages the atoms' charges, and gives any maximum of the density on a bond between two like atoms of a non-metal or metalloid to those atoms.", "The remaining notes are on the crystal's structure and ground state.", "In our tests on oxides, the gap in r²SCAN with a U missed measured ones by 0.5 eV on average, and was about as often too wide as too narrow."], "caution": "The crystal's structure or ground state is in some doubt; see the notes after the results.", "structure": {"cell": {"a": 5.861, "c": 7.31}, "sites": [["In", "1a", 0, 0, 0], ["In", "1b", 0, 0, 0.5], ["Mo", "2d", "1/3", "2/3", 0.2462], ["O", "2d", "1/3", "2/3", 1.0111], ["O", "6i", 0.1665, 0.8335, 0.3221]], "relaxed_in": "r²SCAN+U (U = 2.7 eV on Mo)", "starting_structure": "a calculated one from the Open Quantum Materials Database"}, "values": {"mean_charges_e": {"In": 1.54, "Mo": 2.78, "O": -1.08}, "charges_of_unlike_sites_e": {"In1": 0.94, "In2": 2.13, "O1": -0.95, "O2": -1.12}, "mean_basin_volumes_Å3": {"In": 19.1, "Mo": 11.3, "O": 18.3}}, "ground_state": {"method": "r²SCAN+U", "program": "our DFT code", "energy_above_hull_meV_per_atom": 157, "magnetic_order": "none"}, "notes_on_the_results": {"notes": ["The basins leave out 5% of the cell, where the density is under 0.001 electrons per bohr³.", "The remaining notes are on the crystal's structure and ground state.", "Another structure of this formula, one from Alexandria in space group Cmmm, lies 149 meV per atom below the crystal."]}, "run_times": {"this_property": ["Our DFT code, r²SCAN+U single point with Bader charges (12 atoms, 240 k-points): 16 s on 4 vCPUs (AMD EPYC)."]}}